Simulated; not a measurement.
{"formula": "ScBO3", "space_group": "R-3c", "property": "effective masses", "method": {"name": "r²SCAN without spin–orbit coupling or phonons, as the bare bands' conductivity masses, averaged over each edge's carriers at 300 K", "program": "The DFT code and BoltzTraP2 26.3.1", "known_error": "In our tests against HSE06 with spin–orbit coupling, r²SCAN's mean masses were 8% off for the electrons of 12 semiconductors and 13% off for the holes of nine, which were mostly too light."}, "notes": ["A carrier's mass is the harmonic mean over directions.", "The distance to the next band is the least at one k-point, among the states within 0.1 eV of the edge.", "Coordinates of k are in the reciprocal axes of the conventional cell.", "The remaining notes are on the crystal's structure and ground state.", "The gap in r²SCAN is typically 20 to 30% too narrow, by our tests."], "values": {"electron_mass_mₑ": 1.6, "electron_masses_by_direction_mₑ": {"in the ab plane": 1.6, "along c": 1.6}, "electron_density_of_states_mass_mₑ": 3.3, "effective_density_of_conduction_states_at_300_K_per_cm3": 1.5e+20, "conduction_bottom_at": "zone-boundary point k = (0, 0.5, 1)", "distance_to_the_next_conduction_band_eV": 0.31, "hole_mass_mₑ": 2.7, "hole_masses_by_direction_mₑ": {"in the ab plane": 2.2, "along c": 4.9}, "hole_density_of_states_mass_mₑ": 8.8, "effective_density_of_valence_states_at_300_K_per_cm3": 6.6e+20, "valence_top_at": "zone-boundary point k = (0, 0.5, 1)", "distance_to_the_next_valence_band_eV": 0.0}, "structure": {"cell": {"a": 4.763, "c": 15.301}, "sites": [["Sc", "6b", 0, 0, 0], ["B", "6a", 0, 0, 0.25], ["O", "18e", 0.2893, 0, 0.25]], "relaxed_in": "r²SCAN", "starting_structure": "a measured one from the Crystallography Open Database"}, "ground_state": {"method": "r²SCAN", "program": "dft", "energy_above_hull_meV_per_atom": 0, "magnetic_order": "none"}, "run_times": {"this_property": ["r²SCAN single point with band energies, 2 runs (10 atoms, 108 k-points): 3 s (bands at 72 k-points) and 7 s (bands at 66 k-points) on 4 vCPUs.", "r²SCAN single point with band energies, 4 runs (10 atoms, 108 k-points): from 5 s (bands at 274 k-points) to 7 s (bands at 320 k-points) on 16 vCPUs, summing to 22 s.", "BoltzTraP2, band interpolation and Boltzmann transport (10 atoms, 6 bands, 642 irreducible k-points): 45 s on 4 vCPUs (AMD EPYC).", "Together these used 9.5 vCPU-minutes."]}}